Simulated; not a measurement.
{"formula": "La2NiRu2", "space_group": "Immm", "property": "orbital make-up of the electronic states", "method": {"name": "r²SCAN, with Löwdin's projections of the states", "program": "our DFT code", "known_error": "In our tests on 61 crystals, our DFT code and VASP agreed within 0.05 eV on a centre and 1 point on a share nine times in ten, but another choice of orbitals often changes a share by 10 to 60% of itself, and typically moves a centre by 0.1 eV, or by 0.3 for an early metal's d and 0.7 for a metal's p."}, "notes": ["Our DFT code projects the states on free atoms' orbitals, made orthogonal by Löwdin's method, and our own script averages over energy, so counts and shares are approximate.", "A shell's centre is the mean energy of the middle 80% of its filled states, over all its element's atoms, and its marks are the means around their 10% and 90% points. Its count includes its share of the bonds, so a formally empty shell has one too.", "Energies are from the Fermi level, and states are counted down to −12 eV, or −17 for La 5d. A shell may have gaps between its marks, so its centre is a mean and needn't be a level. Weight in a distant band can pull a mark far out, and the centre too.", "Densities of states are of both spins, and are converged to about 5%, except beside narrow peaks and in dips. Those at the Fermi level are averaged over about 0.1 eV, so beside a steep edge they take in its tail.", "The rest of the states lies in shells that aren't named, such as most elements' outer s, or in no orbital, as between the atoms. Most metals' empty p shells aren't projected on, so their neighbours' counts and shares take in part of that weight.", "The d shell of La is wide enough to take in part of the neighbours' states, so its weight in the filled states and at the Fermi level can be too high.", "The f shell of La is empty in the free atom, so its count is mixed in from other states, and its weight in the filled states and at the Fermi level depends much on the projection."], "values": {"filled_shells": {"La 5d": {"electrons_per_atom": 2.2, "centre_eV": -2.23, "lower_mark_eV": -4.0, "upper_mark_eV": -0.5}, "La 4f": {"electrons_per_atom": 0.2, "centre_eV": -1.69, "lower_mark_eV": -3.4, "upper_mark_eV": -0.4}, "Ni 3d": {"electrons_per_atom": 8.8, "centre_eV": -1.73, "lower_mark_eV": -3.0, "upper_mark_eV": -0.7}, "Ru 4d": {"electrons_per_atom": 7.3, "centre_eV": -2.39, "lower_mark_eV": -4.2, "upper_mark_eV": -0.8}}, "states_at_the_fermi_level_per_eV_per_atom": 0.7, "mean_states_per_eV_per_atom_in_ranges_from_the_fermi_level": {"−1.5 to 0 eV": 1.25, "−0.3 to 0 eV": 0.71, "0 to 0.3 eV": 0.66, "0 to 1.5 eV": 1.04}, "shares_at_the_fermi_level_percent": {"Ru 4d": 35, "La 5d": 29, "Ni 3d": 20, "La 4f": 3, "the rest": 12}, "states_at_the_fermi_level_per_eV_per_atom_of_its_element": {"La 5d": 0.51, "La 4f": 0.054, "Ni 3d": 0.69, "Ru 4d": 0.62}}, "structure": {"cell": {"a": 4.622, "b": 4.904, "c": 9.283}, "sites": [["La", "4i", 0, 0, 0.3098], ["Ni", "2b", 0, 0.5, 0.5], ["Ru", "4g", 0, 0.252, 0]], "relaxed_in": "r²SCAN", "starting_structure": "a calculated one from the Alexandria database"}, "ground_state": {"method": "r²SCAN", "program": "our DFT code", "energy_above_hull_meV_per_atom": 49, "magnetic_order": "none"}, "notes_on_the_results": {"notes": ["Within 1.5 eV of the Fermi level the density of states, per eV and atom and averaged over about 0.1 eV, is highest (2.38) at the lower end of that range. Within 1.5 eV of the Fermi level it is lowest (0.55) at +0.35 eV."]}, "run_times": {"this_property": ["Our DFT code, r²SCAN single point with density of states (5 atoms, 9×9×9 k-mesh, 16×16×16 k-mesh for the density of states): 25 s on 16 vCPUs (AMD EPYC)."]}}